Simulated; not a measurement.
{"formula": "LiHoSe2", "space_group": "R-3m", "property": "lattice thermal conductivity", "of": {"temperature_K": 600}, "method": {"name": "the phonons' Boltzmann equation with three-phonon, four-phonon and isotope scattering, and wave-like tunnelling between branches, on forces from r²SCAN", "program": "Our DFT code, phono3py 4.13 and FourPhonon 1.3, with our own scripts for the force constants", "known_error": "In our tests near 300 K, some in PBEsol, crystals that were too anharmonic for this method or had imaginary modes came out at 0.3 to 4 times the measured value."}, "notes": ["The crystal is taken as perfectly ordered, and any mixing of its elements on one kind of site, as in a solid solution, would usually lower the conductivity, and greatly if their masses differ widely.", "Wavevectors q are in the reciprocal axes of the conventional cell.", "Our tests of these vibrations against measurement had no crystal with a partly filled 4f shell in the core.", "The remaining notes are on the crystal's structure and ground state.", "Ho is calculated as trivalent, with its 4f electrons held in the core, so their moment and levels are left out. Its PAW file is pslibrary's, regenerated with an added f projector that was set by agreement with VASP.", "The gap in r²SCAN is typically 20 to 30% too narrow, by our tests."], "caution": "Some of these results are doubtful; see the notes after them.", "structure": {"cell": {"a": 4.036, "c": 19.444}, "sites": [["Li", "3a", 0, 0, 0], ["Ho", "3b", 0, 0, 0.5], ["Se", "6c", 0, 0, 0.2501]], "relaxed_in": "r²SCAN", "starting_structure": "a calculated one from the Materials Project"}, "values": {"conductivity_W_per_m_K": null}, "ground_state": {"method": "r²SCAN", "program": "our DFT code", "energy_above_hull_meV_per_atom": 0, "magnetic_order_without_4f_moments": "none"}, "notes_on_the_results": {"notes": ["The conductivity isn't settled, since at 600 K the calculated widths of its phonons are on average 35.1% of their frequencies, counting none as over 100%, and we trust this perturbation theory only up to 8%. Without four-phonon scattering, whose calculated rates are unsure once they are so high, the mean width would be 6.7%. The fitted force constants give no imaginary phonon.", "The solution itself came to 0.83 W/(m K), as a mean over directions. That and the figures below may be far off, and count as no values. In our tests, crystals that were too anharmonic mostly came out at 0.4 to 0.9 times their measured conductivities, but CuI at 4 times. The force constants were fitted to the forces in 108 randomly displaced supercells, with Born charges found by perturbation theory in our DFT code with r²SCAN.", "By direction, the solution came to 1.01 W/(m K) in the plane of a and b, and 0.46 along c.", "The heat capacity is 1.79 MJ/(m³ K). In displacements as large as classical thermal motion's, the cubic forces are 30% of the harmonic ones. The strongest bonds set that figure, which says little of a loosely held atom. Over all the modes, most of which carry little heat, the phonons' widths are on average 35.1% of their frequencies, and would be 6.7% without four-phonon scattering. Four-phonon collisions make 27% of the scattering of those that carry the heat.", "Half of the heat is carried by phonons below 56 cm⁻¹, and nine tenths below 93, in a spectrum that reaches 315. Half is carried by free paths of over 4.4 nm, in modes that hold 2.4% of the heat capacity. Half is carried by phonons that are faster than 2.0 km/s, and half by those that live longer than 2.3 ps. These medians follow whichever modes still carry the heat, so more scattering can raise them. Those figures are of the mean over directions. In the worst one, half of the heat is carried by modes that hold 0.22% of the heat capacity, and the carriers' velocities have a median component that way of 1.6 km/s, and their lifetimes a median of 4.3 ps. In the best, those are 1.7%, 1.6 km/s and 2.2 ps.", "By frequency, in steps of 20 cm⁻¹ from zero, the shares of the heat are 9, 21, 25, 24, 13, 1 and 2%, with 4% above 140. By branch, counted from the lowest at each wavevector, the first 6 carry 12, 45, 37, 1, 1 and 1%, and the other 6 together 4%.", "These are the 8 modes with the largest shares of the heat on this mesh of 3,249 wavevectors, each with its number of equivalent wavevectors, its frequency, speed and lifetime, and their joint share: branch 3 at q = (1/19, 0, 0), ×6, 21 cm⁻¹, 4.1 km/s, 13 ps, 4.5%; branch 2 at q = (1/19, 0, 1/3), ×6, 17 cm⁻¹, 2.2 km/s, 21 ps, 2.1%; branch 3 at q = (0, 0, 1/3), ×2, 19 cm⁻¹, 3.3 km/s, 18 ps, 1.8%; branch 2 at q = (1/19, 0, 0), ×6, 12 cm⁻¹, 2.5 km/s, 12 ps, 1.5%; branch 2 at q = (2/19, 0, 1/3), ×6, 27 cm⁻¹, 2.2 km/s, 20 ps, 1.5%; branch 2 at q = (0, 1/19, 1/3), ×6, 17 cm⁻¹, 2.3 km/s, 13 ps, 1.4%; branch 2 at q = (1/19, 1/19, 2/3), ×12, 32 cm⁻¹, 2.0 km/s, 12 ps, 1.4%; branch 1 at q = (1/19, 0, 1/3), ×6, 17 cm⁻¹, 2.2 km/s, 11 ps, 1.1%. The modes nearest Γ also stand for the longer waves that the mesh misses, so their shares, and those of the lowest frequencies, depend on the mesh. The four-phonon rates are sampled at random, so the lifetime and share of a mode that is scattered mostly that way can be far off.", "It would be 44% higher without four-phonon scattering, the same with one isotope of each element, and the same by relaxation times. Tunnelling between modes gives 21% of it, or 0.17 W/(m K), which is left out of the shares of the heat above. Our own correction for the longest sound waves, which phono3py's mesh samples poorly, gives 5% of the conductivity. In grains of 100 nm, whose walls scatter every phonon, it is 0.76 W/(m K), or 92% as much. Of the heat in those grains, tunnelling aside, half is carried below 59 cm⁻¹ and nine tenths below 94, and the lowest three branches carry 93%. With the bulk crystal's tunnelling, the conductivity within such a grain is 0.94 W/(m K) along a, 0.94 along b and 0.41 along c. Tunnelling isn't calculated again for the mean values without four-phonon scattering, with one isotope of each element and in grains, but is held at 0.17 W/(m K).", "By the fitted force constants, the lowest optical mode at Γ is 118 cm⁻¹, moving the atoms mostly perpendicular to c, with 47% of its kinetic energy on Ho, 39% on Se and 14% on Li; and the lowest mode of the waves that double the cell, at q = (0, 0, 3/2), is 30 cm⁻¹, moving the atoms mostly perpendicular to c, with 58% of its kinetic energy on Ho and 42% on Se. Under 40 cm⁻¹ the fit can be off by tens of cm⁻¹, and can hide a weak instability.", "At 600 K its phonons are strongly damped. Heat then also shifts their frequencies, which is left out, and can change the value by a third or more. The 4f levels of Ho, which scatter phonons and hold heat in a real crystal, are left out.", "A separate calculation of its harmonic spectrum, by frozen waves, found no imaginary mode at its own wavevectors.", "The remaining notes are on the crystal's structure and ground state.", "Learned potentials relaxed some other structures of this formula and put them higher, and DFT didn't calculate them, so one may still be lower."]}, "run_times": {"this_property": ["Drawing of randomly displaced supercells: 1 s on 4 vCPUs (AMD EPYC).", "Our DFT code, r²SCAN single point, 16 runs: from 12 s (32 atoms, 12 k-points) to 25 s (32 atoms, 24 k-points) on 16 vCPUs (AMD EPYC), summing to 4.6 min.", "Our DFT code, r²SCAN single point, 96 runs: from 9 s (16 atoms, 2×2×2 k-mesh) to 39 s (24 atoms, 18 k-points) on 4 vCPUs (AMD EPYC), summing to 39 min.", "Our DFT code, r²SCAN DFPT permittivity and Born charges with their ground state (4 atoms, 108 k-points, 864-point k-mesh for the field's response in a reduced basis, 1,176-point k-mesh for the sum of the electric susceptibility): 3.4 min on 4 vCPUs (AMD EPYC).", "phono3py and FourPhonon, phonon Boltzmann transport with three-phonon scattering and randomly sampled four-phonon processes, after a fit of force constants to given forces (4 atoms, 3,249 three-phonon q-points): 2.1 min on 16 vCPUs (AMD EPYC).", "Together these used 4.6 vCPU-hours."]}}